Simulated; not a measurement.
{"formula": "CsCu2Br3", "space_group": "Cmcm", "property": "lattice thermal conductivity", "of": {"temperature_K": 300}, "method": {"name": "harmonic phonons by finite displacements in r²SCAN+rVV10", "program": "Our DFT code for the forces and phonopy 4.13 for the interpolation, with our own scripts for the force constants and sums", "known_error": "In our tests of r²SCAN, 11 of 136 crystals with a measured structure had an imaginary mode, and in 7 crystals whose lowest mode was at 20i to 73i cm⁻¹, VASP's lay within 9 cm⁻¹ of it."}, "notes": ["Wavevectors q are in the reciprocal axes of the conventional cell. After ≡ comes the shortest equivalent one.", "The remaining notes are on the crystal's structure and ground state.", "r²SCAN binds monovalent Cu in halides too weakly against divalent Cu and the metal, by 0.3 to 0.5 eV for each Cu atom in our tests against measurement. So it makes the real CuCl, CuBr and CuI unstable, and halides with less Cu too stable.", "r²SCAN+rVV10 puts Cu's and Ag's filled d levels too high, so such a compound's gap is typically 1 to 2 eV too narrow, and can close."], "caution": "Some of these results are doubtful; see the notes after them.", "structure": {"cell": {"a": 9.556, "b": 12.222, "c": 5.733}, "sites": [["Cs", "4c", 0, 0.1679, 0.25], ["Cu", "8e", 0.365, 0, 0], ["Br", "4c", 0, 0.6316, 0.25], ["Br", "8g", 0.2201, 0.8839, 0.25]], "relaxed_in": "r²SCAN+rVV10", "starting_structure": "a measured one from the Crystallography Open Database"}, "values": {"conductivity_W_per_m_K": null}, "ground_state": {"method": "r²SCAN+rVV10", "program": "our DFT code", "energy_above_hull_meV_per_atom": 1, "magnetic_order": "none"}, "notes_on_the_results": {"notes": ["No conductivity was calculated, since the Boltzmann equation needs every phonon to be real.", "There are imaginary modes at 6 of the 6 wavevectors that were calculated. The lowest calculated mode is 45i cm⁻¹ at the zone-boundary point q = (1, 0, 0) ≡ (0, 1, 0). It has 61% of its kinetic energy on Cu and 39% on Br. Cu moves furthest. So the crystal would distort at 0 K, unless zero-point motion prevents it. Heat can make such a structure stable, which harmonic phonons can't show.", "The remaining notes are on the crystal's structure and ground state.", "Its volume ends 5% smaller than in the measured structure from which it began, which is beyond the usual error."]}, "run_times": {"this_property": ["Our DFT code, r²SCAN+rVV10 single point (12 atoms, 96 k-points): 14 s on 4 vCPUs (AMD EPYC).", "Our DFT code, r²SCAN+rVV10 single point, 48 runs: from 10 s (12 atoms, 96 k-points) to 30 s (24 atoms, 48 k-points) on 16 vCPUs, summing to 16 min.", "Our DFT code, r²SCAN DFPT permittivity and Born charges with their ground state (12 atoms, 54 k-points, further k-points of its own for the field's response): 20 s on 16 vCPUs (AMD EPYC).", "phonopy, phonon spectrum and thermal properties from given force constants (12 atoms): 3 s on 4 vCPUs (AMD EPYC).", "phonopy, phonon density of states from given force constants (12 atoms): 2 s on 4 vCPUs (AMD EPYC).", "Together these used 4.3 vCPU-hours."]}}